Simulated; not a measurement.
{"formula": "RbSn2(PO4)3", "space_group": "R-3", "property": "point defect", "of": {"defect": "Al on Sn's site", "site": ["Sn", "6c", 0, 0, 0.1493]}, "method": {"name": "HSE06 supercell at one k-point, with the atoms held where r²SCAN left them after a search in PBEsol, and corrected for its size", "program": "VASP 6.6.1, with our DFT code for the band gap and the permittivities, and pydefect 0.10.1 for the correction", "known_error": "Only two deep acceptors' levels were checked, which were 0.06 and 0.13 eV deeper than measured; it binds localised holes less deeply than our study in r²SCAN, by up to 2 eV in the widest gaps."}, "notes": ["Only the nearest neighbours are listed, so longer bonds may be left out.", "The remaining notes are on the crystal's structure and ground state.", "The gap in r²SCAN is typically 20 to 30% too narrow, by our tests."], "caution": "Some of these results are doubtful; see the notes after them.", "values": {"host_band_gap_eV": 5.7, "stable_charges": [0, -1], "further_charges_may_be_stable": true, "transition_levels": [{"charges": "0/-1", "above_valence_band_eV": 1.07, "below_conduction_band_eV": 4.63}]}, "structure": {"cell": {"a": 8.332, "c": 24.115}, "sites": [["Rb", "3a", 0, 0, 0], ["Rb", "3b", 0, 0, 0.5], ["Sn", "6c", 0, 0, 0.1493], ["Sn", "6c", 0, 0, 0.3443], ["P", "18f", 0.0017, 0.2894, 0.2505], ["O", "18f", 0.0299, 0.8265, 0.0955], ["O", "18f", 0.0392, 0.2174, 0.1965], ["O", "18f", 0.0743, 0.8557, 0.3964], ["O", "18f", 0.0896, 0.8593, 0.7042]], "relaxed_in": "r²SCAN", "starting_structure": "a measured one from the Crystallography Open Database"}, "ground_state": {"method": "r²SCAN", "program": "our DFT code", "energy_above_hull_meV_per_atom": 0, "magnetic_order": "none"}, "notes_on_the_results": {"notes": ["Charges from +3 to −1 were calculated, in a supercell of 108 atoms whose images lie 9.4 Å apart. There, at one mean-value k-point, away from Γ, VASP relaxed 16 defect structures with PBEsol, and then, with r²SCAN, the best at each charge that the defect held. A relaxation stops, often at its first step in the second functional, once it is predicted to gain under 4 meV more in the first or 8 meV in the second, and that gain is counted. One that runs out of steps may have up to 50 meV left. The size correction (after Kumagai and Oba) uses a static permittivity of 6.7. Of two sites it is on the one that is lowest at a charge of −1, by 0.11 eV in PBEsol. Its other charges were started only there, and on another site its levels may differ.", "VASP then ran HSE06 on two of the defect's structures and on the perfect cell, with the atoms held. Those are the states that were stable in r²SCAN or might become so, and the hybrid hasn't tested any other charge. The valence-band top is the perfect cell's highest level, moved by r²SCAN's step from its k-point to the true top, and the gap of 5.7 eV is HSE06's by our DFT code. These values leave out spin–orbit coupling, which hardly changes the ground state's gap.", "As the Fermi level rises through the gap, the defect's charge goes from 0 to −1. (0/−1) lies 1.07 eV above the valence-band top and 4.63 eV below the conduction-band bottom. No positive state was found to be stable in the gap (but no starting structure put a second hole into the first one's distortion).", "Counting from the valence-band top, the study from r²SCAN's energies, in the same gap, has (0/−1) at 2.02 eV. That study's energy at a charge of 0 isn't plain r²SCAN's, whose self-interaction tends to spread a carrier. The trapped hole's energy is taken from its orbital, as calculated in the same structure without that carrier.", "At a charge of −1, it has 6 O at 1.89 to 1.92 Å, where Sn had 6 O at 2.02 to 2.05 Å. At a charge of 0, with one unpaired electron and 65% of the atoms' spin on one O, it has 6 O at 1.83 to 2.13 Å, where Sn had 6 O at 2.02 to 2.05 Å.", "With self-interaction taken out, the study in r²SCAN traps a hole 2.02 eV from the valence-band top, at a charge of 0. Methods can differ by half an eV or more on such a carrier, even on one structure.", "At a charge of +1, r²SCAN's own state would be stable. It is left out, since this method can't put a further hole's energy on the same footing as the trapped first one's, so the defect may well turn positive.", "HSE06 often makes so wide a gap too narrow, by a few tenths of an eV or, in the widest, by over 2 eV, so levels may lie further from one edge or both than is given, and one just inside the true gap may be missed."]}, "run_times": {"this_property": ["Our DFT code, r²SCAN single point (36 atoms, 25 k-points): 11 s on 4 vCPUs (AMD EPYC).", "Our DFT code, HSE06 single point (36 atoms, 16 k-points): 59 s on 16 vCPUs (AMD EPYC).", "Our DFT code, r²SCAN single point with band energies (36 atoms, 50 k-points, bands at 4 k-points): 9 s on 16 vCPUs (AMD EPYC).", "Our DFT code, r²SCAN DFPT Γ-point phonons, permittivity and Born charges with their ground state (36 atoms, 25 k-points, further k-points of its own for the field's response): 83 s on 16 vCPUs (AMD EPYC).", "pydefect, finite-size charge corrections, 27 runs: 2 to 5 s each on 4 vCPUs (AMD EPYC), summing to 78 s.", "Its runs, timed or not, include those on the perfect crystal, and the semilocal search for the defect's structures."]}}